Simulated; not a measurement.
{"material": "AgTa₀.₂₅Nb₀.₇₅O₃/KTa₀.₅Nb₀.₅O₃ on KTa₀.₅Nb₀.₅O₃(001)", "family": "junctions of perovskite oxides", "design": {"substrate": "KTa0.5Nb0.5O3", "face": "001", "first": "AgTa0.25Nb0.75O3", "second": "KTa0.5Nb0.5O3"}, "junction": "AgTa₀.₂₅Nb₀.₇₅O₃/KTa₀.₅Nb₀.₅O₃ on KTa₀.₅Nb₀.₅O₃(001)", "structure": "perovskite", "substrate": "KTa₀.₅Nb₀.₅O₃", "face": "(001)", "method": {"program": "dft", "version": "0.2.0 for most permittivities and relaxations of superlattices", "settings": "PAW at 520 eV. Each layer is relaxed in r²SCAN as a strained bulk crystal. Its band edges are those of a dielectric-dependent hybrid, which is PBE0 with its share of exact exchange set once to the inverse of the layer's electronic permittivity in r²SCAN. r²SCAN adds the shifts from a finer k-mesh and from spin–orbit coupling. The potentials at the atoms of an r²SCAN superlattice line up the two layers, whose middles are held while the interfaces relax, and the barriers are the mean of its two interfaces'."}, "check_against_measurements": {"summary": "The barrier for holes was compared with five measured junctions (Schafranek et al., 2011; Treske et al., 2015; Baniecki et al., 2017; Kim et al., 2019; Hoffmann et al., 2026), which are too few for a verdict. Two of the five are photoemission values that their authors think 0.3 and 0.4 eV too small, and two more junctions were left out since laboratories disagree. Its mean error was 0.58 eV in a value, more than the measured values' mean size of 0.34 eV, and 0.43 eV in a change between two junctions, which beats predicting no change (0.73 eV) only through one of the five. Two barriers calculated as 1.1 eV were measured as 0.16 and 0.30 eV, and one calculated as −0.54 eV as 0.15 eV. HSE06, which hadn't been chosen beforehand, did better on the same five, with 0.37 eV in a value and 0.16 eV in a change. The barrier for electrons did worse than predicting no change, with a mean error of 1.2 eV on six junctions, whose values were derived from valence offsets and gaps, or from tunnelling fits that their authors call underestimates (Kim et al., 2017 and 2019; Cho et al., 2021). Alloys and the gaps are unchecked.", "properties": {"barrier for holes": {"bar": "missed, with too few cases, an error in a change of 0.43 eV, against a bar of 0.35 and 0.73 for predicting no change, and an error in a value of 0.58 eV, against a bar of 0.17", "least_change_taken_as_resolved": "0.75 eV"}}, "failed": {"barrier for electrons": "an error in a change of 0.83 eV, against a bar of 0.13 and 0.27 for predicting no change"}}, "warnings": "An alloy is one small ordered cell, the interfaces are undoped, and the atoms don't vibrate. Whether a layer could be grown, or would relax its strain, separate or take another structure, is untested. Each bulk layer keeps a centre of inversion, so a ferroelectric is calculated unpolarised. The superlattice's free planes can polarise. In five junctions with a titanate, barring their moves in the plane changed the r²SCAN line-up by up to 0.05 eV. Relaxed in the DFT code's r²SCAN, eleven alloys' lattice constants lay from 0.1% below to 0.8% above the interpolated ones, so an alloy's strains can be out by that much. Two B cations in equal amounts are in rock-salt order, whose gap may be far from a random alloy's. The layers share an AO plane at one interface and a BO₂ plane at the other, and the barriers are the mean of the two. Those planes leave no charge even where the cations' valences differ, so any electron gas is left out.", "definitions": "The barrier for electrons is the second layer's conduction edge less the first's, and that for holes is the first's valence edge less the second's. Of the four methods, the last is the result, and the only one that the check against measurements speaks of. The substrate only sets the lattice in the plane. Strain is positive under tension, against a lattice that in an alloy is interpolated linearly between calculated ones.", "barriers_from_the_first_layer_into_the_second_eV": {"r²SCAN": {"electrons": 0.201, "holes": 0.43}, "HSE06": {"electrons": 0.214, "holes": 0.353}, "dielectric-dependent hybrid": {"electrons": 0.299, "holes": 0.595}, "that hybrid with spin–orbit coupling": {"electrons": 0.22, "holes": 0.683}}, "calculated_alignment": "straddling (type I)", "layers": [{"material": "AgTa₀.₂₅Nb₀.₇₅O₃", "is_an_ordered_model_of_an_alloy": true, "strains_along_the_cell_vectors_in_the_plane_percent": [1.66, 1.66], "principal_strains_in_the_plane_percent": [1.66, 1.66], "strain_along_the_growth_percent": -0.99, "mean_bonds_A": {"Ta–O": 2.001, "Nb–O": 2.004}, "mean_B_O_B_angles_degrees": {"in the plane": 164.8, "across the plane": 158.1}, "electronic_permittivity_r2scan": 6.77, "share_of_exact_exchange": 0.148, "orbitals_of_the_edges_r2scan": {"valence": {"O 2p": 0.597, "Ag 4d": 0.402}, "conduction": {"Ta 5d": 0.034, "Nb 4d": 0.947, "Ag 4d": 0.013}}, "gap_eV": {"r²SCAN": 1.612, "HSE06": 2.593, "dielectric-dependent hybrid": 2.479, "that hybrid with spin–orbit coupling": 2.385}, "structure_before_relaxing_A": {"symbols": ["O", "O", "O", "O", "O", "O", "O", "O", "O", "O", "O", "O", "Ta", "Nb", "Nb", "Nb", "Ag", "Ag", "Ag", "Ag"], "cell": [[5.647, 0.0, 0.0], [0.0, 5.647, 0.0], [0.0, 0.0, 7.778955]], "positions": [[1.270575, 1.552925, -0.194473], [4.094075, 1.270575, 0.194473], [1.552925, 4.376425, -0.194473], [4.376425, 4.094075, 0.194473], [0.282352, 0.0, 1.944739], [2.541148, 2.8235, 1.944739], [1.270575, 1.552925, 4.08395], [4.094075, 1.270575, 3.695005], [1.552925, 4.376425, 4.08395], [4.376425, 4.094075, 3.695005], [-0.282352, 0.0, 5.834216], [3.105852, 2.8235, 5.834216], [0.0, 0.0, 0.0], [2.8235, 2.8235, 0.0], [0.0, 0.0, 3.889477], [2.8235, 2.8235, 3.889477], [2.8235, 0.0, 1.944739], [0.0, 2.8235, 1.944739], [2.8235, 0.0, 5.834216], [0.0, 2.8235, 5.834216]]}, "structure_after_relaxing_A": {"symbols": ["O", "O", "O", "O", "O", "O", "O", "O", "O", "O", "O", "O", "Ta", "Nb", "Nb", "Nb", "Ag", "Ag", "Ag", "Ag"], "cell": [[5.647, 0.0, 0.0], [0.0, 5.647, 0.0], [0.001368, -0.05114, 7.777977]], "positions": [[1.452617, 1.318242, 7.520663], [4.279392, 1.450751, 0.257182], [1.368976, 4.145109, 7.520795], [4.195752, 4.277617, 0.257314], [0.377093, -0.010938, 1.944329], [2.446542, 2.811917, 1.94349], [1.362364, 1.435607, 4.147371], [4.185234, 1.337184, 3.631195], [1.463134, 4.258676, 4.146783], [4.286004, 4.160253, 3.630606], [5.271275, -0.040202, 5.833649], [3.201826, 2.783943, 5.834487], [0.0, 0.0, 0.0], [2.8235, 2.8235, -0.0], [0.000684, -0.02557, 3.888989], [2.824184, 2.79793, 3.888989], [2.844341, -0.013711, 1.948396], [-0.017202, 2.809887, 1.94924], [2.804027, -0.03743, 5.829582], [0.01857, 2.785973, 5.828737]]}}, {"material": "KTa₀.₅Nb₀.₅O₃", "is_an_ordered_model_of_an_alloy": true, "strains_along_the_cell_vectors_in_the_plane_percent": [0.0, 0.0], "principal_strains_in_the_plane_percent": [0.0, 0.0], "strain_along_the_growth_percent": 0.01, "mean_bonds_A": {"Ta–O": 1.995, "Nb–O": 1.998}, "mean_B_O_B_angles_degrees": {"in the plane": 180.0, "across the plane": 180.0}, "electronic_permittivity_r2scan": 5.31, "share_of_exact_exchange": 0.188, "orbitals_of_the_edges_r2scan": {"valence": {"O 2p": 1.0}, "conduction": {"Ta 5d": 0.425, "Nb 4d": 0.57}}, "gap_eV": {"r²SCAN": 2.243, "HSE06": 3.16, "dielectric-dependent hybrid": 3.372, "that hybrid with spin–orbit coupling": 3.288}, "structure_before_relaxing_A": {"symbols": ["O", "O", "O", "O", "O", "O", "O", "O", "O", "O", "O", "O", "Ta", "Nb", "Nb", "Ta", "K", "K", "K", "K"], "cell": [[5.647, 0.0, 0.0], [0.0, 5.647, 0.0], [0.0, 0.0, 7.986]], "positions": [[1.270575, 1.552925, -0.199652], [4.094075, 1.270575, 0.199652], [1.552925, 4.376425, -0.199652], [4.376425, 4.094075, 0.199652], [0.282348, 0.0, 1.9965], [2.541152, 2.8235, 1.9965], [1.270575, 1.552925, 4.192652], [4.094075, 1.270575, 3.793348], [1.552925, 4.376425, 4.192652], [4.376425, 4.094075, 3.793348], [-0.282348, 0.0, 5.9895], [3.105848, 2.8235, 5.9895], [0.0, 0.0, 0.0], [2.8235, 2.8235, 0.0], [0.0, 0.0, 3.993], [2.8235, 2.8235, 3.993], [2.8235, 0.0, 1.9965], [0.0, 2.8235, 1.9965], [2.8235, 0.0, 5.9895], [0.0, 2.8235, 5.9895]]}, "structure_after_relaxing_A": {"symbols": ["O", "O", "O", "O", "O", "O", "O", "O", "O", "O", "O", "O", "Ta", "Nb", "Nb", "Ta", "K", "K", "K", "K"], "cell": [[5.647, 0.0, 0.0], [0.0, 5.647, 0.0], [-1.2e-05, 0.0, 7.986688]], "positions": [[1.410686, 1.41068, 7.986682], [4.236313, 1.410696, -1e-06], [1.410675, 4.236304, 7.986689], [4.236302, 4.23632, 6e-06], [-4e-06, 1e-05, 1.995124], [2.823498, 2.82351, 1.99822], [1.412807, 1.412804, 3.993343], [4.234192, 1.41282, 3.993338], [1.412796, 4.23418, 3.99335], [4.234181, 4.234196, 3.993345], [5.646992, -1e-05, 5.991564], [2.823489, 2.82349, 5.988467], [-0.0, -0.0, -0.0], [2.8235, 2.8235, 0.0], [-6e-06, -0.0, 3.993344], [2.823494, 2.8235, 3.993344], [2.823507, 3e-06, 1.99668], [-1.3e-05, 2.823503, 1.996664], [2.823481, -3e-06, 5.990008], [1e-06, 2.823497, 5.990024]]}}], "superlattice": {"thicknesses_A": {"AgTa₀.₂₅Nb₀.₇₅O₃": 21.4, "KTa₀.₅Nb₀.₅O₃": 26.0}, "atoms_held": [1, 3, 6, 8, 11, 14, 17, 20, 23, 26, 29, 31, 34, 36, 39, 42, 45, 48, 51, 53, 56, 59, 63, 66, 70, 73, 76, 79, 82, 85, 89, 92, 95, 98, 102, 105, 108, 111, 115, 118], "structure_before_relaxing_A": {"symbols": ["O", "O", "O", "O", "O", "O", "O", "O", "O", "O", "O", "O", "O", "O", "O", "O", "O", "O", "O", "O", "O", "O", "O", "O", "O", "O", "O", "O", "O", "O", "O", "O", "O", "Ta", "Ta", "Ta", "Nb", "Nb", "Nb", "Nb", "Nb", "Nb", "Nb", "Nb", "Ag", "Ag", "Ag", "Ag", "Ag", "Ag", "Ag", "Ag", "Ag", "Ag", "Ag", "O", "O", "O", "O", "O", "O", "O", "O", "O", "O", "O", "O", "O", "O", "O", "O", "O", "O", "O", "O", "O", "O", "O", "O", "O", "O", "O", "O", "O", "O", "O", "O", "O", "O", "O", "O", "O", "O", "O", "Ta", "Ta", "Ta", "Nb", "Nb", "Nb", "Nb", "Nb", "Nb", "Nb", "Ta", "Ta", "Ta", "K", "K", "K", "K", "K", "K", "K", "K", "K", "K", "K", "K", "K"], "cell": [[5.647, 0.0, 0.0], [0.0, 5.647, 0.0], [0.003723, -0.140635, 47.346173]], "positions": [[1.454972, 1.228747, 47.088859], [1.452617, 1.318242, 7.520663], [1.453985, 1.267102, 15.29864], [4.28076, 1.399611, 8.035159], [4.282128, 1.348471, 15.813136], [1.371331, 4.055614, 47.088991], [1.368976, 4.145109, 7.520795], [1.370344, 4.093969, 15.298772], [4.19712, 4.226477, 8.035291], [4.198488, 4.175337, 15.813268], [0.377093, 5.636062, 1.944329], [0.378461, 5.584922, 9.722306], [0.379829, 5.533782, 17.500283], [2.446542, 2.811917, 1.94349], [2.44791, 2.760777, 9.721467], [2.449278, 2.709637, 17.499444], [1.362364, 1.435607, 4.147371], [1.363732, 1.384467, 11.925348], [1.3651, 1.333327, 19.703325], [4.185234, 1.337184, 3.631195], [4.186602, 1.286044, 11.409172], [4.18797, 1.234904, 19.187149], [1.463134, 4.258676, 4.146783], [1.464502, 4.207536, 11.92476], [1.46587, 4.156396, 19.702737], [4.286004, 4.160253, 3.630606], [4.287372, 4.109113, 11.408583], [4.28874, 4.057973, 19.18656], [5.271275, 5.606798, 5.833649], [5.272643, 5.555658, 13.611626], [3.201826, 2.783943, 5.834487], [3.203194, 2.732803, 13.612464], [3.204562, 2.681663, 21.390441], [-0.0, 0.0, -0.0], [0.001368, 5.59586, 7.777977], [0.002736, 5.54472, 15.555954], [2.824868, 2.77236, 7.777977], [2.826236, 2.72122, 15.555954], [0.000684, 5.62143, 3.888989], [0.002052, 5.57029, 11.666966], [0.00342, 5.51915, 19.444943], [2.824184, 2.79793, 3.888989], [2.825552, 2.74679, 11.666966], [2.82692, 2.69565, 19.444943], [2.844341, 5.633289, 1.948396], [2.845709, 5.582149, 9.726373], [2.847077, 5.531009, 17.50435], [5.629798, 2.809887, 1.94924], [5.631166, 2.758747, 9.727217], [5.632534, 2.707607, 17.505194], [2.804027, 5.60957, 5.829582], [2.805395, 5.55843, 13.607559], [0.01857, 2.785973, 5.828737], [0.019938, 2.734833, 13.606714], [0.021306, 2.683693, 21.384691], [1.414457, 1.270045, 23.386103], [1.414445, 1.270045, 31.372791], [1.414433, 1.270045, 39.359479], [4.240072, 1.270061, 23.386108], [4.24006, 1.270061, 31.372796], [4.240048, 1.270061, 39.359484], [4.236313, 1.410696, -1e-06], [1.414446, 4.095669, 23.38611], [1.414434, 4.095669, 31.372798], [1.414422, 4.095669, 39.359486], [4.240061, 4.095685, 23.386115], [4.240049, 4.095685, 31.372803], [4.240037, 4.095685, 39.359491], [4.236302, 4.23632, 6e-06], [0.003755, 5.506375, 25.381233], [0.003743, 5.506375, 33.367921], [0.003731, 5.506375, 41.354609], [2.827257, 2.682875, 25.384329], [2.827245, 2.682875, 33.371017], [2.827233, 2.682875, 41.357705], [1.416566, 1.272169, 27.379452], [1.416554, 1.272169, 35.36614], [1.416542, 1.272169, 43.352828], [4.237951, 1.272185, 27.379447], [4.237939, 1.272185, 35.366135], [4.237927, 1.272185, 43.352823], [1.416555, 4.093545, 27.379459], [1.416543, 4.093545, 35.366147], [1.416531, 4.093545, 43.352835], [4.23794, 4.093561, 27.379454], [4.237928, 4.093561, 35.366142], [4.237916, 4.093561, 43.35283], [0.003763, 5.506355, 21.390985], [0.003751, 5.506355, 29.377673], [0.003739, 5.506355, 37.364361], [0.003727, 5.506355, 45.351049], [2.827248, 2.682855, 29.374576], [2.827236, 2.682855, 37.361264], [2.827224, 2.682855, 45.347952], [0.003759, 5.506365, 23.386109], [0.003747, 5.506365, 31.372797], [0.003735, 5.506365, 39.359485], [2.827259, 2.682865, 23.386109], [2.827247, 2.682865, 31.372797], [2.827235, 2.682865, 39.359485], [2.8235, 2.8235, 0.0], [0.003753, 5.506365, 27.379453], [0.003741, 5.506365, 35.366141], [0.003729, 5.506365, 43.352829], [2.827253, 2.682865, 27.379453], [2.827241, 2.682865, 35.366141], [2.827229, 2.682865, 43.352829], [2.827266, 5.506368, 25.382789], [2.827254, 5.506368, 33.369477], [2.827242, 5.506368, 41.356165], [0.003746, 2.682868, 25.382773], [0.003734, 2.682868, 33.369461], [0.003722, 2.682868, 41.356149], [2.827252, 5.506362, 21.389429], [2.82724, 5.506362, 29.376117], [2.827228, 5.506362, 37.362805], [2.827216, 5.506362, 45.349493], [0.00376, 2.682862, 29.376133], [0.003748, 2.682862, 37.362821], [0.003736, 2.682862, 45.349509]]}, "structure_after_relaxing_A": {"symbols": ["O", "O", "O", "O", "O", "O", "O", "O", "O", "O", "O", "O", "O", "O", "O", "O", "O", "O", "O", "O", "O", "O", "O", "O", "O", "O", "O", "O", "O", "O", "O", "O", "O", "Ta", "Ta", "Ta", "Nb", "Nb", "Nb", "Nb", "Nb", "Nb", "Nb", "Nb", "Ag", "Ag", "Ag", "Ag", "Ag", "Ag", "Ag", "Ag", "Ag", "Ag", "Ag", "O", "O", "O", "O", "O", "O", "O", "O", "O", "O", "O", "O", "O", "O", "O", "O", "O", "O", "O", "O", "O", "O", "O", "O", "O", "O", "O", "O", "O", "O", "O", "O", "O", "O", "O", "O", "O", "O", "O", "Ta", "Ta", "Ta", "Nb", "Nb", "Nb", "Nb", "Nb", "Nb", "Nb", "Ta", "Ta", "Ta", "K", "K", "K", "K", "K", "K", "K", "K", "K", "K", "K", "K", "K"], "cell": [[5.647, 0.0, 0.0], [0.0, 5.647, 0.0], [0.003723, -0.140635, 47.346173]], "positions": [[1.422835, 1.300062, 47.242749], [1.452617, 1.318242, 7.520663], [1.568512, 1.151378, 15.298817], [4.28076, 1.399611, 8.035159], [4.438888, 1.499865, 15.781549], [1.427068, 4.128911, 47.240733], [1.368976, 4.145109, 7.520795], [1.260304, 3.98189, 15.330618], [4.19712, 4.226477, 8.035291], [4.052585, 4.318047, 15.798343], [0.245738, 5.7034, 1.956078], [0.378461, 5.584922, 9.722306], [0.289173, 5.487678, 17.493494], [2.616028, 2.892342, 1.963684], [2.44791, 2.760777, 9.721467], [2.540988, 2.586237, 17.479635], [1.210664, 1.578269, 4.103105], [1.363732, 1.384467, 11.925348], [1.217396, 1.435802, 19.652174], [3.978599, 1.120042, 3.677814], [4.186602, 1.286044, 11.409172], [4.072671, 1.07225, 19.308483], [1.619366, 4.3974, 4.113661], [1.464502, 4.207536, 11.92476], [1.57918, 4.228148, 19.518352], [4.501843, 3.947916, 3.685692], [4.287372, 4.109113, 11.408583], [4.37878, 3.916674, 19.294635], [5.298494, 5.610831, 5.832073], [5.272643, 5.555658, 13.611626], [3.180743, 2.783953, 5.83399], [3.203194, 2.732803, 13.612464], [2.9735, 2.683902, 21.40924], [-0.088035, 0.002878, 0.00547], [0.001368, 5.59586, 7.777977], [0.020068, 5.727761, 15.548124], [2.824868, 2.77236, 7.777977], [2.815989, 2.907301, 15.552287], [0.036131, 5.376061, 3.896491], [0.002052, 5.57029, 11.666966], [-0.008354, 5.687077, 19.443942], [2.796583, 2.55094, 3.89711], [2.825552, 2.74679, 11.666966], [2.831039, 2.856034, 19.430709], [2.831031, 5.511952, 1.92772], [2.845709, 5.582149, 9.726373], [2.813619, 5.641278, 17.482381], [5.574927, 2.684828, 1.918276], [5.631166, 2.758747, 9.727217], [5.658821, 2.815992, 17.501779], [2.842358, 5.553249, 5.873518], [2.805395, 5.55843, 13.607559], [-0.014639, 2.730246, 5.871278], [0.019938, 2.734833, 13.606714], [0.029431, 2.797323, 21.429599], [1.403304, 1.247221, 23.336411], [1.414445, 1.270045, 31.372791], [1.438499, 1.275237, 39.355861], [4.236853, 1.240133, 23.422591], [4.24006, 1.270061, 31.372796], [4.263901, 1.275766, 39.361547], [4.249306, 1.297715, 47.422369], [1.413957, 4.061605, 23.363815], [1.414434, 4.095669, 31.372798], [1.439397, 4.101687, 39.355375], [4.228071, 4.079789, 23.460255], [4.240049, 4.095685, 31.372803], [4.264456, 4.099906, 39.362316], [4.253957, 4.259747, 0.075991], [0.036504, 5.490584, 25.378513], [0.003743, 5.506375, 33.367921], [0.027767, 5.516908, 41.354933], [2.806602, 2.648615, 25.388484], [2.827245, 2.682875, 33.371017], [2.830703, 2.693424, 41.359152], [1.419061, 1.243307, 27.393349], [1.416554, 1.272169, 35.36614], [1.432225, 1.289162, 43.369355], [4.244209, 1.245594, 27.374321], [4.237939, 1.272185, 35.366135], [4.254628, 1.284782, 43.331522], [1.419238, 4.066763, 27.38746], [1.416543, 4.093545, 35.366147], [1.432014, 4.107358, 43.369134], [4.239071, 4.067211, 27.370046], [4.237928, 4.093561, 35.366142], [4.255281, 4.111465, 43.331993], [-0.091597, 5.378617, 21.410022], [0.00138, 5.496672, 29.376824], [0.003739, 5.506355, 37.364361], [-0.044143, 5.529132, 45.356676], [2.83324, 2.670103, 29.374222], [2.827236, 2.682855, 37.361264], [2.888231, 2.704374, 45.339779], [-0.001467, 5.604911, 23.389236], [0.003747, 5.506365, 31.372797], [-0.07903, 5.511462, 39.361019], [2.842135, 2.787007, 23.389271], [2.827247, 2.682865, 31.372797], [2.740601, 2.687898, 39.360901], [2.694815, 2.828122, -0.009759], [0.006918, 5.592623, 27.381124], [0.003741, 5.506365, 35.366141], [-0.102149, 5.520124, 43.351329], [2.827105, 2.765542, 27.379039], [2.827241, 2.682865, 35.366141], [2.7292, 2.696593, 43.353896], [2.822288, 5.547329, 25.387314], [2.827254, 5.506368, 33.369477], [2.780306, 5.515831, 41.359742], [0.006997, 2.722752, 25.379786], [0.003734, 2.682868, 33.369461], [-0.04067, 2.692107, 41.358282], [2.818274, 5.58776, 21.434079], [2.827664, 5.519276, 29.378227], [2.827228, 5.506362, 37.362805], [2.782245, 5.521638, 45.346185], [0.002934, 2.700226, 29.378084], [0.003748, 2.682862, 37.362821], [-0.05411, 2.698319, 45.352084]]}}, "run_times": ["r²SCAN relaxation of a strained layer in the DFT code, 4 runs (20 atoms): 31 to 216 s each on 16 vCPUs (AMD EPYC, Intel Xeon).", "r²SCAN bands and permittivity of a strained layer in the DFT code, 2 runs (20 atoms): 55 to 236 s each on 16 vCPUs (AMD EPYC, Intel Xeon).", "r²SCAN, HSE06, dielectric-dependent hybrid and spin–orbit levels of a strained layer in the DFT code, 2 runs (20 atoms): 58 to 223 s each on 16 vCPUs (AMD EPYC, Intel Xeon).", "r²SCAN relaxation of the superlattice (120 atoms): 648 s on 16 vCPUs (Intel Xeon)."]}